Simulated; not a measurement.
{"formula": "Ni2FeSbO6", "space_group": "R3", "property": "electronic permittivity and Born charges", "method": {"name": "HSE06 perturbation theory, with the ions held, on the structure from r²SCAN+U (U = 2.4 eV on Ni and 2.5 eV on Fe), in its magnetic order", "program": "dft", "known_error": "In our tests of HSE06 on 15 magnetic insulators, beside four in which it gave no value or didn't finish, the electronic permittivity was typically 6% from the measured one, and no crystal's mean error was much over 10%, except in two compounds of Eu, whose values were 20 and 51% too high."}, "notes": ["The indices and the reflectance, at normal incidence, hold well below the gap and above the vibrations, and the polarisability is by Clausius and Mossotti's relation. A single permittivity is a mean over directions, and the single index and the reflectance follow from the mean electronic permittivity. The principal indices are listed lowest first, and the birefringence is their spread.", "Tensors have x along a and y in the plane of a and b, and a Born tensor is that of the atom at its site's listed position, with a row for each direction of the field. An element's sites are numbered in the structure's order.", "The structure's stability wasn't tested in HSE06.", "The values leave out spin–orbit coupling.", "The remaining notes are on the crystal's structure and ground state.", "In our tests on oxides, the gap in r²SCAN with a U missed measured ones by 0.5 eV on average, and was about as often too wide as too narrow.", "r²SCAN+U can choose the wrong magnetic order, or give one to a crystal that really has none."], "structure": {"cell": {"a": 5.121, "c": 13.84}, "sites": [["Ni", "3a", 0, 0, 0], ["Ni", "3a", 0, 0, 0.4944], ["Fe", "3a", 0, 0, 0.2048], ["Sb", "3a", 0, 0, 0.6981], ["O", "9b", 0.0356, 0.3519, 0.7664], ["O", "9b", 0.0374, 0.6773, 0.2686]], "relaxed_in": "r²SCAN+U (U = 2.4 eV on Ni and 2.5 eV on Fe)", "starting_structure": "a calculated one from the Alexandria database"}, "values": {"electronic_permittivity": 4.74, "refractive_index": 2.18, "principal_refractive_indices": [2.158, 2.185, 2.185], "birefringence": 0.027, "reflectance_below_the_gap": 0.137, "electronic_polarisability_Å3_per_formula_unit": 13.9, "electronic_permittivity_tensor": [[4.78, 0, 0], [0, 4.78, 0], [0, 0, 4.66]], "born_charges_e": [{"site": "Ni1", "mean": 1.98, "tensor": [[2.04, -0.05, 0], [0.05, 2.04, 0], [0, 0, 1.85]]}, {"site": "Ni2", "mean": 2.0, "tensor": [[2.0, 0.1, 0], [-0.1, 2.0, 0], [0, 0, 1.99]]}, {"site": "Fe", "mean": 3.97, "tensor": [[4.03, -0.41, 0], [0.41, 4.03, 0], [0, 0, 3.85]]}, {"site": "Sb", "mean": 5.11, "tensor": [[5.08, 0.56, 0], [-0.56, 5.08, 0], [0, 0, 5.18]]}, {"site": "O1", "mean": -2.15, "tensor": [[-1.91, -0.06, 0.3], [-0.06, -2.37, -0.48], [0.39, -0.55, -2.17]]}, {"site": "O2", "mean": -2.2, "tensor": [[-2.42, 0.28, -0.32], [0.41, -2.07, 0.58], [-0.33, 0.63, -2.12]]}]}, "ground_state": {"method": "r²SCAN+U", "program": "dft", "energy_above_hull_meV_per_atom": 21, "magnetic_order": "antiferromagnetic"}, "run_times": {"this_property": ["HSE06 single point (20 atoms, 25 k-points, spin-polarised): 49 s on 16 vCPUs (Intel Xeon).", "HSE06 DFPT permittivity and Born charges with their ground state (20 atoms, 25 k-points, further k-points of its own for the field's response, spin-polarised): 5.6 min on 32 vCPUs (Intel Xeon).", "Together these used 3.2 vCPU-hours."]}}